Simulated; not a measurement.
{"formula": "Y2Ir3CuSi4", "space_group": "P-4m2", "property": "Mössbauer parameters", "of": {"nucleus": "193Ir"}, "method": {"name": "r²SCAN", "program": "dft", "known_error": "These runs use's own PAW data, which differ from the ground state's."}, "notes": ["Spin–orbit coupling is left out, which can move the gradients at and beside Ir. In our tests it moved some heavy elements' by next to nothing, and Bi's in Bi₂Se₃ by over half."], "caution": "Some of these results are doubtful; see the notes after them.", "values": {"sites": {"Ir1": {"isomer_shift_mm_per_s": 0.54, "quadrupole_splitting_mm_per_s": -1.95, "Vzz_1e21_V_per_m2": -12.6, "asymmetry": 0, "Vzz_axis": "along c"}, "Ir2": {"isomer_shift_mm_per_s": 1.41, "quadrupole_splitting_mm_per_s": -0.41, "Vzz_1e21_V_per_m2": -2.62, "asymmetry": 0.32, "Vzz_axis": "at right angles to c"}}, "mean_isomer_shift_mm_per_s": 1.12}, "structure": {"cell": {"a": 4.087, "c": 9.879}, "sites": [["Y", "2g", 0, 0.5, 0.253], ["Ir", "1a", 0, 0, 0], ["Ir", "2g", 0, 0.5, 0.6286], ["Cu", "1b", 0.5, 0.5, 0], ["Si", "1c", 0.5, 0.5, 0.5], ["Si", "1d", 0, 0, 0.5], ["Si", "2g", 0, 0.5, 0.868]], "relaxed_in": "r²SCAN", "starting_structure": "a calculated one from the Alexandria database"}, "ground_state": {"method": "r²SCAN", "program": "dft", "energy_above_hull_meV_per_atom": 68, "magnetic_order": "none"}, "notes_on_the_results": {"notes": ["The parameters are for atoms at rest. Velocities are for the γ ray of 73 keV. The splitting has the sign of eQVzz, for the ground level's tabulated quadrupole moment Q of +751 mb (Stone, IAEA, INDC(NDS)-0833, 2021). A site's number counts its element's sites in the structure's order.", "At Ir2, a coarser mesh of k-points changes the quadrupole splitting by 0.03 mm/s.", "By Löwdin's projections in the DFT code, Ir1's d orbitals hold 8.16 electrons, and dxy + dx²−y² − (dxz + dyz)/2 − dz² is −0.13, with z along the axis of Vzz; Ir2's d orbitals hold 8.16 electrons, and dxy + dx²−y² − (dxz + dyz)/2 − dz² is +0.02, with z along the axis of Vzz. These counts move charge from anions to cations, so they compare only between sites with like neighbours, and to about 0.03 electron. A positive imbalance makes Vzz more positive, but uneven p orbitals, which aren't counted, often outweigh it.", "The isomer shift is against Ir metal, from the density at the nucleus by a straight line that is fitted to the measured shifts of 7 sites. So few sites make the known error itself unsure, and five of them are complex ions, which we calculated in salts of our own choice."]}, "run_times": {"this_property": ["r²SCAN single point with electric field gradients (10 atoms, 2,352 k-points): 2.0 min on 4 vCPUs (Intel Xeon).", "r²SCAN single point with electric field gradients on a coarser k-mesh as a check (10 atoms, 1,152 k-points): 73 s on 4 vCPUs (Intel Xeon).", "r²SCAN single point (10 atoms, 576 k-points): 32 s on 4 vCPUs (AMD EPYC).", "Together these used 15 vCPU-minutes."]}}